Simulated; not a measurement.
{"formula": "CeYb(PO4)2", "space_group": "C2", "property": "electric field gradients and quadrupole couplings", "method": {"name": "r²SCAN+U (U = 1 eV on Ce)", "program": "dft", "known_error": "In our tests on 74 crystals, none a known magnet or with a U, 83 quadrupole couplings lay typically 10% from the measured ones, but small ones can be far off, and in four salts with nearly degenerate d orbitals Fe's Mössbauer splittings were mostly 1.6 to 3 times too large."}, "notes": ["The gradients are for atoms at rest. Vzz is the tensor's principal value of largest size. A coupling is the size of eQVzz/h, for the isotope's tabulated quadrupole moment Q (Stone, IAEA, INDC(NDS)-0833, 2021). A site's number counts its element's sites in the structure's order.", "Spin–orbit coupling is left out, which can move the gradients at and beside Ce and Yb. In our tests it moved some heavy elements' by next to nothing, and Bi's in Bi₂Se₃ by over half.", "The gradients are those of the magnetic state, whose order, uneven filling of the orbitals or slight distortion can give a site a gradient or an asymmetry that the structure's symmetry forbids. Where it makes a site's atoms differ, the largest is given. An NQR line leaves out the hyperfine field of that order, which would split it.", "The remaining notes are on the crystal's structure and ground state.", "r²SCAN binds trivalent Yb too weakly, by about 0.6 eV for each Yb atom beyond its usual error, and divalent YbCl₂ by 0.4, in our tests against measurement. It also puts Yb's filled 4f levels too high, which narrows the gap of a compound of divalent Yb or closes it.", "r²SCAN+U can choose the wrong magnetic order, or give one to a crystal that really has none."], "caution": "Some of these results are doubtful; see the notes after them.", "structure": {"cell": {"a": 7.494, "b": 5.036, "c": 7.938, "beta": 91.61}, "sites": [["Ce", "2a", 0, 0, 0], ["Yb", "2b", 0, 0.0149, 0.5], ["P", "4c", 0.1098, 0.4483, 0.2595], ["O", "4c", 0.0534, 0.2597, 0.7452], ["O", "4c", 0.0564, 0.7423, 0.2645], ["O", "4c", 0.2173, 0.3637, 0.417], ["O", "4c", 0.2011, 0.3893, 0.0905]], "relaxed_in": "r²SCAN+U (U = 1 eV on Ce)", "starting_structure": "a calculated one from the Alexandria database"}, "values": {"sites": {"Ce": {"Vzz_1e21_V_per_m2": null}, "Yb": {"Vzz_1e21_V_per_m2": null}, "P": {"Vzz_1e21_V_per_m2": 1.52, "asymmetry": 0.49}, "O1": {"Vzz_1e21_V_per_m2": 7.15, "asymmetry": 0.25, "Vzz_axis": "towards a neighbouring P", "isotope": "17O", "quadrupole_coupling_size_MHz": 4.43, "highest_NQR_line_MHz": 1.31}, "O2": {"Vzz_1e21_V_per_m2": 8.23, "asymmetry": 0.41, "Vzz_axis": "towards a neighbouring P", "isotope": "17O", "quadrupole_coupling_size_MHz": 5.1, "highest_NQR_line_MHz": 1.48}, "O3": {"Vzz_1e21_V_per_m2": 7.75, "asymmetry": 0.49, "Vzz_axis": "towards a neighbouring P", "isotope": "17O", "quadrupole_coupling_size_MHz": 4.8, "highest_NQR_line_MHz": 1.38}, "O4": {"Vzz_1e21_V_per_m2": 7.52, "asymmetry": 0.28, "Vzz_axis": "towards a neighbouring P", "isotope": "17O", "quadrupole_coupling_size_MHz": 4.66, "highest_NQR_line_MHz": 1.38}}}, "ground_state": {"method": "r²SCAN+U", "program": "dft", "energy_above_hull_meV_per_atom": 34, "magnetic_order": "ferrimagnetic", "kind_of_order_is_decided_in_this_method": false}, "notes_on_the_results": {"notes": ["In 10²¹ V/m², Vzz comes out as −18.3 (asymmetry 0.31) at Ce and −16.8 (asymmetry 0.49) at Yb. That isn't given as a value, since the f shell may be partly filled, and this calculation can't be relied on for which of its orbitals are filled.", "At P, a coarser mesh of k-points may change the gradient by up to a quarter, or by 0.04 × 10²¹ V/m² where it is small.", "The remaining notes are on the crystal's structure and ground state.", "The electrons with a U may settle in several states, and this is the lowest that a search found in this cell.", "The ground state's Fermi level lies less than 0.1 eV above a gap of about 0.8 eV, with 1 electron between them for every 12 atoms, and less than 0.1 eV below a gap of about 1.6 eV, with 1 hole between them for every 12 atoms.", "The crystal comes out as a metal with its U, which suits insulators: a U favours moments, and an order of charges or orbitals that would open a gap can be missed."]}, "run_times": {"this_property": ["r²SCAN+U single point with electric field gradients, with its SCF unconverged (12 atoms, 1,296 k-points, spin-polarised): 12 min on 16 vCPUs (Intel Xeon).", "r²SCAN+U single point with electric field gradients (12 atoms, 1,296 k-points, spin-polarised): 16 min on 32 vCPUs (Intel Xeon).", "r²SCAN+U single point with electric field gradients, 2 runs (12 atoms, 605 k-points, spin-polarised): 21 to 27 min each on 16 vCPUs (Intel Xeon).", "r²SCAN+U single point (12 atoms, 605 k-points, spin-polarised): 22 min on 16 vCPUs (Intel Xeon).", "Together these used 30 vCPU-hours."]}}